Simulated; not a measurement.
{"formula": "Li5Zn2Al2", "space_group": "P-3m1", "property": "Bader charges", "method": {"name": "r²SCAN, with Bader's analysis of the density", "program": "our DFT code", "known_error": "In our tests on over 100 crystals, our DFT code's and VASP's mean charges of an element differed by 0.01 e in the median, and by about 0.3 e at most, in perchlorates, where our DFT code's match a calculation with all the electrons."}, "notes": ["A Bader charge is not an oxidation state: in a salt it's usually smaller, and in an alloy it also counts how the atoms share the space.", "Our own script averages the atoms' charges, and gives any maximum of the density on a bond between two like atoms of a non-metal or metalloid to those atoms.", "Electrons between the atoms, as in an electride, count as an atom's unless the density has a maximum there."], "values": {"mean_charges_e": {"Li": 0.84, "Zn": -1.68, "Al": -0.41}, "mean_basin_volumes_Å3": {"Li": 3.7, "Zn": 33.7, "Al": 25.0}}, "structure": {"cell": {"a": 4.378, "c": 8.197}, "sites": [["Li", "1a", 0, 0, 0], ["Li", "2d", "1/3", "2/3", 0.1287], ["Li", "2d", "1/3", "2/3", 0.4551], ["Zn", "2d", "1/3", "2/3", 0.7725], ["Al", "2c", 0, 0, 0.3289]], "relaxed_in": "r²SCAN", "starting_structure": "a calculated one, made by putting other elements into a structure from the Materials Project or the Crystallography Open Database and relaxing it with the learned potential PET-OMat"}, "ground_state": {"method": "r²SCAN", "program": "our DFT code", "energy_above_hull_meV_per_atom": 2, "magnetic_order": "none"}, "repeats": [{"of": "Bader's analysis", "report": ["The program critic2 divided VASP's r²SCAN density of our DFT code's structure among the atoms by Bader's method.", "Bader charges, in e, as each element's mean: Li +0.84, Zn −1.72 and Al −0.38."]}], "run_times": {"this_property": ["Our DFT code, r²SCAN single point with Bader charges (9 atoms, 726 k-points): 20 s on 4 vCPUs (Intel Xeon)."]}}